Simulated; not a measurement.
{"formula": "Y2IrCuGa4", "space_group": "Amm2", "property": "plasma frequency and Fermi velocity", "method": {"name": "r²SCAN", "program": "The DFT code and BoltzTraP2 26.3.1", "known_error": "In our tests on 28 metals, its plasma frequencies missed the measured ones by 13% in the median and were mostly too high, most of all in the magnets Fe and FeSn, at 1.7 and 2.6 times the measured."}, "notes": ["BoltzTraP2 interpolated the bands from 630 irreducible k-points. The sums over the Fermi surface are at 300 K, without spin–orbit coupling. The plasma frequency is Drude's, unscreened. All electrons are taken to have one mean free path λ, which isn't calculated. Correlations that make electrons heavier are left out."], "values": {"plasma_frequency_eV": 3.73, "rms_fermi_velocity_1e5_m_per_s": 5.19, "resistivity_times_mean_free_path_1e-16_ohm_m2": 19.7, "lowest_plasma_frequency_eV": 2.7, "highest_plasma_frequency_eV": 4.84, "resistivity_times_mean_free_path_along_best_axis_1e-16_ohm_m2": 12.0, "resistivity_times_mean_free_path_along_worst_axis_1e-16_ohm_m2": 35.6}, "structure": {"cell": {"a": 6.662, "b": 4.224, "c": 10.175}, "sites": [["Y", "2a", 0, 0, 0], ["Y", "2b", 0.5, 0, 0.1577], ["Ir", "2a", 0, 0, 0.2855], ["Cu", "2b", 0.5, 0, 0.8718], ["Ga", "4c", 0.1989, 0, 0.7165], ["Ga", "4c", 0.3085, 0, 0.4432]], "relaxed_in": "r²SCAN", "starting_structure": "a calculated one from the Open Quantum Materials Database"}, "ground_state": {"method": "r²SCAN", "program": "dft", "energy_above_hull_meV_per_atom": 4, "magnetic_order": "none"}, "notes_on_the_results": {"notes": ["The plasma frequency is 4.84 eV along b, 3.31 along c and 2.70 along a, with a root mean square of 3.73. On their own k-mesh, these sums have 0.35 states per eV and atom at the Fermi level.", "The resistivity times λ is 12.0 × 10⁻¹⁶ Ω m² along b, 24.6 along c and 35.6 along a, with a harmonic mean of 19.7."]}, "run_times": {"this_property": ["r²SCAN single point with band energies (8 atoms, 288 k-points, bands at 102 k-points): 27 s on 4 vCPUs (AMD EPYC).", "r²SCAN single point with band energies, 4 runs (8 atoms, 288 k-points): from 15 s (bands at 261 k-points) to 19 s (bands at 630 k-points) on 16 vCPUs (AMD EPYC), summing to 68 s.", "BoltzTraP2, band interpolation and Boltzmann transport, 3 runs (8 atoms, 6 bands): from 8 s (102 irreducible k-points) to 9 s (630 irreducible k-points) on 4 vCPUs (Intel Xeon), summing to 25 s.", "Together these used 22 vCPU-minutes."]}}